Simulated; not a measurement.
{"formula": "LaCoSn2Bi", "space_group": "P4/mmm", "property": "Bader charges", "method": {"name": "r²SCAN+rVV10, with Bader's analysis of the density", "program": "our DFT code", "known_error": "In our tests on over 100 crystals, our DFT code's and VASP's mean charges of an element differed by 0.01 e in the median, and by about 0.3 e at most, in perchlorates, where our DFT code's match a calculation with all the electrons."}, "notes": ["A Bader charge is not an oxidation state: in a salt it's usually smaller, and in an alloy it also counts how the atoms share the space.", "Our own script averages the atoms' charges, and gives any maximum of the density on a bond between two like atoms of a non-metal or metalloid to those atoms.", "Electrons between the atoms, as in an electride, count as an atom's unless the density has a maximum there.", "The values leave out spin–orbit coupling.", "The remaining notes are on the crystal's structure and ground state.", "r²SCAN puts the magnetic metals Cr, Fe and Co too low in energy beside many of their compounds, so one that has been made can seem unstable, most of all where that element is among its competing phases."], "values": {"mean_charges_e": {"La": 1.35, "Co": -0.63, "Sn": 0.07, "Bi": -0.86}, "mean_basin_volumes_Å3": {"La": 22.4, "Co": 14.5, "Sn": 25.7, "Bi": 37.4}}, "structure": {"cell": {"a": 4.943, "c": 5.146}, "sites": [["La", "1a", 0, 0, 0], ["Co", "1b", 0, 0, 0.5], ["Sn", "2e", 0, 0.5, 0.5], ["Bi", "1c", 0.5, 0.5, 0]], "relaxed_in": "r²SCAN+rVV10", "starting_structure": "a calculated one from the Alexandria database"}, "ground_state": {"method": "r²SCAN+rVV10", "program": "our DFT code", "energy_above_hull_meV_per_atom": 113, "magnetic_order": "none"}, "run_times": {"this_property": ["Our DFT code, r²SCAN+rVV10 single point with Bader charges (5 atoms, 686 k-points): 23 s on 4 vCPUs (AMD EPYC)."]}}